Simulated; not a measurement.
{"material": "amorphous SiO₂/largely crystalline HfO₂ with an oxide layer of 75% Yb and 25% Be", "family": "dipole layers between amorphous silica and largely crystalline hafnia", "design": {"dopant": "Be", "codopant": "Yb", "share": 75}, "added_cations_1e14_per_cm2": {"Be": 1.81, "Yb": 5.44}, "method": "Learned potentials made this structure. NEP89 quenched the two films, and PET-MAD relaxed them, and then, with every mass set to 25 u, melted the middle of the stack at 5000 K, held it at 3200 K for 4.5 ps, cooled it to 1400 K in 9 ps and then to 100 K, and relaxed it. r²SCAN in VASP at 420 eV (PAW, Γ point, dipole correction) then relaxed it for up to 12 steps, towards 0.12 eV/Å. Atoms tagged 0 stayed where the potentials put them, and those tagged 2 moved as one body. A threshold shift is the vacuum step of a blank, which is the same stack with a layer of HfO₂, less this stack's. The learned potential is poor for open 4f shells, so it melted Lu in place of Yb, and only the DFT relaxation tells the two apart. There Yb is trivalent, with its 4f electrons held in the core, so their levels are left out of the gap. Our DFT code has no PAW file of Eu, Gd or Yb with 4f in the core, so VASP calculated these cells. The undoped ones are our DFT code's.", "check_against_measurements": "This method missed its check: for six elements, differences between mean shifts were 0.32 V off, where 0.25 was allowed and predicting no change gives 0.44. That supports a large change's direction, and not its size. The other quantities are unchecked. No measured shift was compared for Be. No measured shift was compared for Yb.", "limits": "There is no silicon channel, gate metal or fixed charge, and the layer was put at the interface by hand. The potentials have no explicit long-range electrostatics. PET-MAD's energies favour large dipoles more than r²SCAN's do, so it probably exaggerates differences between layers. The slab's free faces can set its gap. The melt's height is fixed by an assumed volume for each oxide, which the added thickness mostly repeats.", "note": "This is one small glass. Its step scatters from glass to glass by 0.6 to 1.2 V, depending on the layer, so only the mean of many is a prediction. A state's shares are of its weight inside VASP's PAW spheres, and another division would give other shares.", "zero_of_the_shifts": "The blank only adds HfO₂ to HfO₂, which should shift nothing, yet its vacuum step lies 0.26 ± 0.05 V from that of the stack with no layer, for an unknown cause. So the zero of these shifts is unsure by about that much, and those from the blank were mostly more negative than the measured ones.", "threshold_shift_of_all_cells_V": {"mean": -0.31, "standard_error": 0.082, "cells": 125, "mean_from_the_stack_with_no_layer": -0.051}, "r2SCAN": {"vacuum_step_hafnia_less_silica_eV": -0.885, "slab_gap_eV": 4.238, "highest_filled_state_shares": {"O": 0.89, "Si": 0.0, "Hf": 0.07, "Be": 0.0, "Yb": 0.04}, "lowest_empty_state_shares": {"O": 0.17, "Si": 0.0, "Hf": 0.76, "Be": 0.0, "Yb": 0.07}, "threshold_shift_V": -0.466, "largest_force_left_eV_per_angstrom": 0.116, "dopants": {"Be": {"effective_coordination_number": 2.95, "oxygen_bond_angstrom": 1.557, "share_of_its_oxygens_on_Si": 0.5, "share_of_its_oxygens_on_Hf": 0.5}, "Yb": {"effective_coordination_number": 5.38, "oxygen_bond_angstrom": 2.206, "share_of_its_oxygens_on_Si": 0.4, "share_of_its_oxygens_on_Hf": 0.63}}, "Si_O_Si_bridges": 42, "oxygens_on_one_Si": 12, "O_O_bonds": 0}, "structure_from_the_learned_potentials": {"cell_angstrom": [10.5, 10.5, 29.0], "elements": "O O O O Si O O Si O Si O Si O O O O O Si Si O O Si Si Si O Si O O O Si O O O Si Si O O O Si O Si O O Si O Si O O Si O O O O O Si O O O O O O Si O Si Si O O O Si O O Si O O Hf O O O O O Hf O Hf Hf O O O Hf Hf O Hf Hf O O Hf Hf O O O O O O O O O Hf O O Hf Hf O O O O O O O Hf O O O Hf Hf Hf O Hf Hf O O O Hf O O O Hf O O O Hf O Hf O Hf O O Be O O O O Yb O O Yb Yb O Yb Yb O Yb O Be O", "tags": "1110101011001110101010100111111101010000011100000000000110011100111100011122121222121121222221111111221212212122121121211121112222122112211121221111111111111111111", "positions_angstrom": [[2.398, 5.849, 11.654], [7.694, 8.332, 9.85], [9.711, 2.207, 12.323], [5.884, 2.443, 5.76], [0.654, 1.632, 11.821], [0.564, 1.267, 5.675], [7.11, 1.84, 12.447], [8.22, 1.629, 8.56], [8.844, 6.099, 9.759], [1.753, 5.4, 10.263], [4.979, 0.571, 7.526], [3.121, 4.092, 7.943], [6.556, 9.871, 11.555], [0.502, 8.794, 10.362], [0.514, 8.173, 13.185], [8.508, 2.124, 5.521], [9.017, 9.117, 12.034], [9.2, 8.319, 6.138], [1.48, 8.07, 9.264], [8.0, 7.351, 5.532], [5.628, 1.238, 9.903], [5.835, 0.018, 8.779], [7.553, 8.613, 11.42], [1.862, 1.843, 9.038], [3.276, 1.653, 5.892], [4.408, 7.789, 9.338], [8.424, 1.838, 10.116], [3.014, 4.816, 9.398], [9.654, 5.884, 12.523], [9.921, 9.572, 16.139], [8.214, 4.091, 11.318], [1.072, 6.516, 9.358], [7.012, 6.582, 7.808], [9.336, 5.242, 11.05], [3.934, 6.487, 6.43], [2.961, 8.373, 9.824], [9.583, 1.3, 7.757], [5.411, 6.386, 5.736], [4.66, 1.943, 6.71], [0.157, 7.94, 5.488], [6.974, 6.236, 6.207], [0.768, 0.08, 12.249], [3.17, 1.87, 9.986], [8.311, 2.499, 11.57], [1.915, 0.639, 7.946], [9.534, 1.0, 6.154], [1.792, 3.168, 8.075], [2.84, 7.321, 5.571], [8.152, 7.243, 8.769], [7.395, 0.229, 8.372], [2.162, 9.77, 5.685], [4.149, 7.168, 7.872], [7.429, 4.682, 5.889], [3.195, 5.057, 6.655], [1.643, 8.293, 6.068], [4.756, 3.506, 11.47], [5.071, 6.833, 10.394], [9.048, 9.944, 5.886], [7.467, 2.858, 7.802], [7.236, 7.416, 12.426], [0.373, 4.552, 10.748], [6.108, 0.522, 12.574], [4.41, 3.12, 7.799], [1.981, 0.748, 6.3], [4.54, 2.053, 10.794], [0.723, 1.733, 10.188], [5.342, 9.084, 9.123], [1.714, 2.47, 12.708], [7.337, 3.072, 6.194], [9.196, 7.953, 7.74], [1.437, 8.235, 7.665], [0.162, 9.128, 11.922], [6.124, 6.185, 18.396], [0.489, 8.585, 19.796], [2.256, 0.51, 23.084], [0.503, 6.908, 23.508], [6.008, 4.601, 13.68], [2.259, 9.756, 21.5], [2.68, 0.803, 18.079], [5.757, 9.764, 21.496], [9.255, 0.511, 23.082], [5.756, 7.237, 21.697], [9.204, 9.868, 19.479], [5.756, 0.513, 23.08], [5.71, 3.239, 18.015], [2.38, 8.376, 17.875], [5.756, 1.987, 21.69], [7.477, 2.254, 18.05], [7.507, 8.35, 21.98], [7.507, 4.468, 23.453], [5.756, 5.763, 23.085], [0.508, 3.096, 21.982], [4.007, 4.467, 23.456], [0.629, 3.199, 19.674], [5.616, 5.956, 15.159], [2.589, 4.876, 15.895], [3.935, 8.704, 19.83], [0.546, 5.755, 19.709], [4.043, 6.421, 16.411], [3.89, 3.383, 19.896], [0.506, 4.466, 23.453], [9.257, 7.232, 21.687], [1.271, 3.538, 15.002], [7.509, 6.91, 23.507], [7.818, 8.332, 19.692], [7.507, 3.1, 21.979], [2.256, 7.229, 21.694], [5.846, 8.588, 17.334], [4.005, 8.348, 21.984], [9.485, 4.508, 19.341], [7.506, 9.718, 23.455], [0.505, 9.716, 23.45], [8.702, 9.51, 15.065], [2.256, 1.979, 21.692], [4.558, 3.984, 15.735], [2.38, 3.301, 17.518], [4.004, 6.909, 23.512], [5.49, 4.569, 19.455], [9.257, 1.982, 21.692], [5.95, 0.018, 14.054], [7.54, 3.688, 19.735], [2.224, 4.608, 19.298], [4.006, 3.099, 21.982], [4.238, 7.518, 18.14], [3.835, 5.883, 19.33], [2.245, 9.758, 19.337], [2.256, 5.759, 23.085], [5.756, 4.515, 21.498], [4.005, 1.659, 23.508], [4.008, 9.717, 23.457], [4.638, 3.127, 13.705], [7.505, 1.66, 23.505], [9.254, 9.76, 21.497], [1.728, 5.645, 17.519], [0.822, 1.872, 17.888], [9.257, 4.509, 21.496], [0.506, 1.657, 23.511], [9.019, 6.044, 18.079], [7.535, 7.423, 17.892], [1.502, 6.204, 14.7], [9.256, 5.762, 23.079], [7.881, 0.77, 19.184], [0.507, 8.345, 21.979], [2.258, 4.508, 21.501], [9.203, 8.942, 17.546], [2.044, 2.406, 14.293], [7.398, 6.993, 15.629], [6.405, 1.187, 16.695], [0.402, 0.539, 19.283], [3.398, 1.873, 14.856], [6.681, 9.845, 15.791], [9.371, 3.008, 17.81], [0.02, 0.523, 16.515], [1.137, 4.77, 13.121], [0.492, 7.223, 18.061], [0.424, 8.334, 15.798], [4.176, 2.104, 16.932], [4.624, 5.785, 12.117], [4.82, 7.003, 13.824], [8.752, 7.477, 13.836], [3.285, 4.487, 13.6], [1.101, 7.661, 14.55], [4.629, 1.196, 12.242]]}, "structure_after_r2SCAN": {"cell_angstrom": [10.5, 10.5, 29.0], "elements": "O O O O Si O O Si O Si O Si O O O O O Si Si O O Si Si Si O Si O O O Si O O O Si Si O O O Si O Si O O Si O Si O O Si O O O O O Si O O O O O O Si O Si Si O O O Si O O Si O O Hf O O O O O Hf O Hf Hf O O O Hf Hf O Hf Hf O O Hf Hf O O O O O O O O O Hf O O Hf Hf O O O O O O O Hf O O O Hf Hf Hf O Hf Hf O O O Hf O O O Hf O O O Hf O Hf O Hf O O Be O O O O Yb O O Yb Yb O Yb Yb O Yb O Be O", "tags": "1110101011001110101010100111111101010000011100000000000110011100111100011122121222121121222221111111221212212122121121211121112222122112211121221111111111111111111", "positions_angstrom": [[2.431, 5.757, 11.658], [7.698, 8.323, 9.844], [9.745, 2.215, 12.315], [5.884, 2.443, 5.76], [0.676, 1.598, 11.806], [0.564, 1.267, 5.675], [7.116, 1.862, 12.444], [8.22, 1.629, 8.56], [8.875, 6.099, 9.738], [1.775, 5.387, 10.252], [4.979, 0.571, 7.526], [3.121, 4.092, 7.943], [6.65, 9.87, 11.537], [0.551, 8.893, 10.28], [0.691, 8.068, 13.022], [8.508, 2.124, 5.521], [9.121, 9.064, 11.98], [9.2, 8.319, 6.138], [1.521, 8.093, 9.255], [8.0, 7.351, 5.532], [5.648, 1.232, 9.886], [5.835, 0.018, 8.779], [7.631, 8.599, 11.417], [1.862, 1.843, 9.038], [3.276, 1.653, 5.892], [4.44, 7.78, 9.333], [8.435, 1.797, 10.121], [3.036, 4.835, 9.377], [9.757, 5.778, 12.469], [10.147, 9.453, 15.922], [8.244, 4.072, 11.246], [1.094, 6.549, 9.411], [7.012, 6.582, 7.808], [9.392, 5.195, 10.983], [3.934, 6.487, 6.43], [3.0, 8.36, 9.838], [9.583, 1.3, 7.757], [5.411, 6.386, 5.736], [4.66, 1.943, 6.71], [0.157, 7.94, 5.488], [6.974, 6.236, 6.207], [0.794, 0.063, 12.271], [3.174, 1.855, 9.975], [8.336, 2.495, 11.557], [1.915, 0.639, 7.946], [9.534, 1.0, 6.154], [1.792, 3.168, 8.075], [2.84, 7.321, 5.571], [8.152, 7.243, 8.769], [7.395, 0.229, 8.372], [2.162, 9.77, 5.685], [4.149, 7.168, 7.872], [7.429, 4.682, 5.889], [3.195, 5.057, 6.655], [1.643, 8.293, 6.068], [4.798, 3.48, 11.404], [5.123, 6.809, 10.361], [9.048, 9.944, 5.886], [7.467, 2.858, 7.802], [7.348, 7.405, 12.432], [0.407, 4.494, 10.648], [6.153, 0.501, 12.546], [4.41, 3.12, 7.799], [1.981, 0.748, 6.3], [4.551, 2.028, 10.762], [0.721, 1.698, 10.176], [5.355, 9.082, 9.115], [1.788, 2.416, 12.634], [7.337, 3.072, 6.194], [9.196, 7.953, 7.74], [1.437, 8.235, 7.665], [0.256, 9.108, 11.863], [6.434, 5.966, 18.146], [0.803, 8.382, 19.532], [2.597, 0.275, 22.808], [0.845, 6.674, 23.232], [6.152, 4.577, 13.48], [2.6, 9.522, 21.223], [2.993, 0.61, 17.839], [6.098, 9.529, 21.22], [9.596, 0.276, 22.806], [6.098, 7.002, 21.421], [9.516, 9.689, 19.237], [6.097, 0.279, 22.804], [6.069, 3.038, 17.765], [2.678, 8.185, 17.625], [6.097, 1.752, 21.414], [7.819, 2.048, 17.836], [7.848, 8.116, 21.704], [7.848, 4.234, 23.177], [6.097, 5.528, 22.808], [0.849, 2.862, 21.706], [4.348, 4.233, 23.18], [0.964, 2.983, 19.416], [5.86, 5.862, 14.998], [2.857, 4.674, 15.722], [4.231, 8.487, 19.577], [0.855, 5.538, 19.478], [4.285, 6.204, 16.236], [4.234, 3.156, 19.628], [0.847, 4.232, 23.177], [9.598, 6.997, 21.411], [1.401, 3.386, 14.952], [7.85, 6.676, 23.23], [8.137, 8.132, 19.469], [7.848, 2.866, 21.703], [2.597, 6.994, 21.417], [6.1, 8.365, 17.157], [4.346, 8.114, 21.707], [9.818, 4.309, 19.087], [7.848, 9.484, 23.178], [0.846, 9.481, 23.174], [8.924, 9.428, 14.847], [2.597, 1.745, 21.416], [4.886, 3.826, 15.565], [2.727, 3.12, 17.315], [4.345, 6.674, 23.236], [5.82, 4.35, 19.203], [9.598, 1.748, 21.416], [6.023, 0.016, 14.031], [7.88, 3.474, 19.485], [2.552, 4.401, 19.077], [4.347, 2.865, 21.705], [4.514, 7.295, 17.937], [4.167, 5.653, 19.109], [2.543, 9.551, 19.075], [2.597, 5.525, 22.809], [6.097, 4.28, 21.222], [4.347, 1.425, 23.232], [4.349, 9.483, 23.181], [4.826, 3.061, 13.61], [7.846, 1.426, 23.229], [9.595, 9.525, 21.22], [2.041, 5.458, 17.342], [1.148, 1.695, 17.633], [9.598, 4.274, 21.219], [0.847, 1.423, 23.235], [9.313, 5.868, 17.86], [7.821, 7.234, 17.698], [1.651, 6.049, 14.6], [9.597, 5.528, 22.803], [8.224, 0.613, 19.026], [0.848, 8.111, 21.703], [2.6, 4.274, 21.224], [9.4, 8.836, 17.31], [2.195, 2.3, 14.201], [7.649, 6.897, 15.458], [6.734, 0.928, 16.564], [0.71, 0.32, 18.977], [3.562, 1.817, 14.746], [6.906, 9.62, 15.612], [9.706, 2.804, 17.573], [0.325, 0.373, 16.256], [1.205, 4.626, 13.094], [0.79, 7.019, 17.814], [0.6, 8.168, 15.609], [4.496, 1.91, 16.771], [4.67, 5.725, 12.058], [4.961, 6.935, 13.752], [8.962, 7.391, 13.724], [3.409, 4.374, 13.558], [1.285, 7.498, 14.377], [4.671, 1.156, 12.196]]}, "run_times": ["melt and quench of 2 cells with the learned potential PET-MAD, 64 runs (163 atoms): 3,358 to 9,322 s each on 4 vCPUs (AMD EPYC).", "r²SCAN relaxation in VASP, 128 runs (163 atoms): 1,114 to 22,033 s each on 16 vCPUs (AMD EPYC, Intel Xeon).", "HSE06 single point in VASP, 4 runs (163 atoms): 1,211 to 2,397 s each on 16 vCPUs (AMD EPYC, Intel Xeon)."]}